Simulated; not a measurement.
{"formula": "NaEuFeH6", "space_group": "F-43m", "property": "relaxed structure and formation energy", "method": {"name": "r²SCAN", "program": "dft", "known_error": "On compounds other than oxides and halides in our tests, it missed measured formation enthalpies by 0.06 eV per atom and volumes by 1.6% on average. Its competing phases and elements may have used any of our builds. Put on one zero, their energies agreed within 0.13 meV per atom in nine of ten, but about one magnetic run in fifty ended in another state."}, "notes": ["A learned potential took the relaxation's first steps, and DFT finished it. No distortion of lower symmetry was looked for, except any that an order of spins or orbitals brings, so the crystal may be unstable against one.", "The hull is built from a list of measured and predicted phases of these elements, in the same method. Most of those were relaxed by a learned potential and then loosely by DFT, which in a few left the potential's cell as it was.", "In our tests the cohesive energies of 22 transition metals missed by 0.4 eV per atom on average, and a compound carries its elements' errors in proportion.", "The formation energy leaves out zero-point energy, which matters with so much hydrogen.", "Our list of phases has no other structure of this formula, so none was compared.", "r²SCAN can make the volume of a compound of divalent Eu 5% too small.", "Its gap is called direct or indirect in the zone of the magnetic cell, which is twice as large as the crystal's primitive cell and folds its bands. r²SCAN puts europium's filled 4f states too high, so the real gap may be much wider than r²SCAN's.", "r²SCAN can choose the wrong magnetic order, or give one to a crystal that really has none.", "r²SCAN puts the magnetic metals Cr, Fe and Co too low in energy beside many of their compounds, so this crystal's energy above the hull may be too high."], "structure": {"cell": {"a": 7.096}, "sites": [["Na", "4a", 0, 0, 0], ["Eu", "4b", 0.5, 0.5, 0.5], ["Fe", "4c", 0.25, 0.25, 0.25], ["H", "24g", 0.0264, 0.25, 0.25]], "relaxed_in": "r²SCAN", "before_relaxation": {"source": "a calculated one, made by putting other elements into a structure from the Materials Project or the Crystallography Open Database and relaxing it with the learned potential PET-OMat", "space_group": "F-43m", "cell": {"a": 7.081}, "sites": [["Na", "4a", 0, 0, 0], ["Eu", "4b", 0.5, 0.5, 0.5], ["Fe", "4c", 0.25, 0.25, 0.25], ["H", "24g", 0.0243, 0.25, 0.25]]}}, "values": {"formation_energy_eV_per_atom": -0.377, "energy_above_hull_meV_per_atom": 3, "cohesive_energy_eV_per_atom": 2.81, "band_gap_eV": 0.2, "gap_is_direct": false, "least_direct_gap_eV": 0.22, "density_g_per_cm3": 4.4, "volume_Å3_per_atom": 9.93, "magnetic_order": "antiferromagnetic", "kind_of_order_is_decided_in_this_method": true, "net_moment_μB_per_formula_unit": 0.0, "dimensions_of_bonding": 3, "is_polar": false, "nearest_neighbours_Å": {"Fe–H": 1.59, "Eu–H": 2.52, "Na–H": 2.52}, "neighbours": {"Na": "12 H at 2.52 Å [NaH₁₂ cuboctahedron]", "Eu": "12 H at 2.52 Å and 4 Fe at 3.07 Å [EuH₁₂ cuboctahedron]", "Fe": "6 H at 1.59 Å, 4 Na at 3.07 Å and 4 Eu at 3.07 Å [FeH₆ octahedron]", "H": "1 Fe at 1.59 Å, 2 Na at 2.52 Å and 2 Eu at 2.52 Å"}, "shortest_distances_of_other_pairs_Å": {"Na–Eu": 3.55}, "lowest_mixture_of_other_formulas": [{"formula": "Eu2FeH6", "space_group": "Fm-3m", "share_of_atoms": 0.5, "formation_energy_eV_per_atom": -0.578, "structure_is_from": "the Materials Project"}, {"formula": "Na3FeH7", "space_group": "P4_2/mnm", "share_of_atoms": 0.407, "formation_energy_eV_per_atom": -0.223, "structure_is_from": "OQMD"}, {"formula": "H2", "share_of_atoms": 0.074}, {"formula": "Fe", "share_of_atoms": 0.018}], "energy_above_that_mixture_meV_per_atom": 3}, "notes_on_the_results": {"notes": ["Through its 12 H, Na shares faces with 6 Eu and 4 Fe, and corners with 12 Na. Through its 12 H, Eu shares faces with 6 Na and 4 Fe, and corners with 12 Eu. Through its 6 H, Fe shares faces with 4 Na and 4 Eu.", "The formation energy is relative to bcc Na, distorted bcc Eu (antiferromagnetic in r²SCAN), ferromagnetic bcc Fe and H₂ molecules.", "The relaxed crystal is itself among the listed phases, one built by analogy with a form of NaCaIrH₆.", "In its magnetic order, a distortion strains the crystal by up to 0.2% and shifts atoms by up to 0.04 Å, which is averaged out in the structure that is given. Before that averaging, Eu has 12 H (3 at 2.50, 6 at 2.51 and 3 at 2.53 Å)."]}, "run_times": {"relaxation_and_ground_state": ["r²SCAN single point, 11 runs (9 atoms, spin-polarised): from 7 s (5×5×5 k-mesh) to 42 s (1,024 k-points) on 4 vCPUs (Intel Xeon), summing to 3.8 min.", "r²SCAN single point, 2 runs (18 atoms, 256 k-points, spin-polarised, light settings): 15 to 20 s each on 16 vCPUs.", "r²SCAN relaxation, 2 runs (9 atoms, 432 k-points, spin-polarised): 49 s (4 steps) and 95 s (6 steps) on 4 vCPUs (Intel Xeon).", "r²SCAN single point, 7 runs (spin-polarised): from 4 s (18 atoms, 256 k-points, light settings) to 32 s (36 atoms, 108 k-points, light settings) on 16 vCPUs, summing to 88 s.", "r²SCAN relaxation (18 atoms, 108 k-points, spin-polarised, 6 steps): 8 s on 16 vCPUs (AMD EPYC).", "r²SCAN single point with band energies, 2 runs (18 atoms, 256 k-points, spin-polarised): 7 s (bands at 32 k-points) and 26 s (bands at 89 k-points) on 16 vCPUs.", "Together these used 68 vCPU-minutes."]}}